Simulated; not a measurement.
{"title": "On NiCl₂(10-14), one Ni atom takes 2 THF", "sort": "ligand addition", "process": "A model of a step in thermal atomic layer etching. Materials and reagents are varied systematically, so this pair needn't be a known or workable etch.", "surface": "NiCl₂(10-14). The reacting atom is one of the top Ni atoms, chosen for its low coordination. It starts with 5 Cl as neighbours, of which no Cl is terminal.", "notation": "Each energy is that of its equation's right side less the left, so it's negative where energy is released. What isn't in square brackets is a gas. THF is tetrahydrofuran.", "series": [{"series": "On chlorides, heavier halides and chlorinated surfaces, a metal atom takes 2 THF", "what_changes": "the surface", "here": "NiCl₂(10-14)"}, {"series": "On the (10-14) face of a dichloride of the CdCl₂ type, a metal atom takes 2 THF", "what_changes": "the compound", "here": "NiCl₂"}, {"series": "On NiCl₂(10-14), one Ni atom takes 2 of a neutral base", "what_changes": "the ligand", "here": "THF"}, {"series": "On NiCl₂(10-14), one Ni atom takes one THF after another", "what_changes": "their number", "here": 2}], "method": {"slab": "The slab was cut from the crystal, at r²SCAN+rVV10's lattice, as a stoichiometric and nonpolar one whose ending the learned potential PET-MAD chose. Both its sides were relaxed in r²SCAN+rVV10 before its lowest atoms were held. Its ions start in high spin, all parallel. The searches for lower electronic states keep that order, and no Hubbard U is used. For this record DFT relaxed all but the 18 held atoms of the slab's 72 (Ni₂₄Cl₄₈), in a periodic cell of 12.48 by 12.48 Å at 112° (1.44 nm²) that is 27.5 Å high.", "dft": "Plane-wave PAW DFT in our DFT code, with a cutoff of 570 eV (around which the plane waves fade out), the Γ point alone, Gaussian smearing of 0.02 eV and a dipole correction. Each gas is one molecule in a box, at the same cutoff. Structures were converged on r²SCAN+rVV10's own forces, to 0.03 eV/Å unless a doubt says otherwise, by our optimiser, in which a learned potential only chooses the next point. Each energy is then a single point with a search for lower electronic states, magnetic ones included. The values in HSE06-D3(BJ), rev-vdW-DF2, RPBE and ωB97M-V are such single points on r²SCAN+rVV10's structures, and not those methods' own minima or saddles. RPBE has no dispersion term, so can put a state that dispersion binds, as it does a large adsorbed molecule, far too high.", "search": "Each changed surface was searched with the potential PET-MAD-S 1.6, learned from r²SCAN without spin, with D3(BJ) added, in 144 to 480 relaxations from random starts, short hot dynamics, ligands placed anew and hops of anions. That potential was shown Mg in place of Ni, and Zn for the reacting atom. The lowest forms were then annealed and ranked again by a second learned potential, for further starts. Only forms in which every ligand is whole and bonded to the reacting atom, and no other metal atom has moved by over 1.6 Å, were counted. Those counts include a deeper search, from new starts and with more moves of anions, for the surface with 2 THF on its Ni atom and the surface without its Ni atom and 2 Cl. The vacancy was also searched without the limit on moves, which gained 0.1 eV at most. More starts were then made from these states' forms and their relatives' (with other ligands, or more or fewer, on this slab or a like one), and most were first relaxed and ranked with a second learned potential. Such a start led DFT to the given form of [the surface with 2 THF on its Ni atom]. This record's counts and times leave out that ranking, and the starts that weren't kept. Molecules' shapes and spins were searched with the learned potential OrbMol-v2. DFT relaxed the lowest one or few of each, and its own lowest is given. A lower form may exist.", "crystal": "The bulk crystal is NiCl₂ in the space group R-3m, relaxed in r²SCAN+rVV10, with a 7×7×7 mesh of k-points. It starts as a ferromagnet, and its largest moment in μB ends at 1.7 in HSE06-D3(BJ), 1.5 in RPBE, 1.4 in rev-vdW-DF2, 1.6 in r²SCAN+rVV10 and 1.7 in ωB97M-V."}, "known_errors": ["This sort of step hasn't been checked against measurements on surfaces.", "A search with twice the effort and another seed led DFT to a form of one of the changed surfaces over 0.1 eV lower in 11 of 46 repeated cases (by up to 1.33 eV). Those repeats were made without any deeper search. On halides, slabs with 1.5 to 2.1 times the atoms changed 12 cases' energies by 0.076 eV on average (2.1% of their mean size), and by at most 0.22. VASP, on the same structures and where it found the same total moments, changed 26 cases' energies by 0.035 eV on average (1.3% of their mean size), and by at most 0.18. A finer k-mesh changed 24 cases' energies by 0.007 eV on average (0.2% of their mean size), and by at most 0.08.", "With two or more ligands on the atom, one search alone can miss a far lower form. ", "Molecules and crystals passed our check of the changes between like cases, against measured or tabulated enthalpies, which include the vibrations that these energies lack. r²SCAN+rVV10's mean errors, with their shares of the enthalpies' mean size, were 0.17 eV (5%) for 19 sublimations of halides, 0.10 eV (9%) for 13 gaseous dimers and adducts, 0.31 eV (33%) for 9 gas reactions that each exchange two to four F for Cl (half of it from InF₃ alone) and 0.33 eV (35%) for 4 reactions that form gaseous acetylacetonates. In the first two groups its values mostly lie above the enthalpies. On r²SCAN+rVV10's structures the four shares were 4, 8, 50 and 52% in HSE06-D3(BJ); 11, 10, 39 and 46% in rev-vdW-DF2; 43, 42, 41 and 53% in RPBE; 4, 5, 35 and 24% in ωB97M-V.", "Energies are electronic ones, extrapolated to no smearing, with no zero-point, thermal or entropy terms and no spin–orbit coupling. They hold for this slab and coverage, and the slab's size wasn't varied for this case.", "These are differences between minima. No barrier was calculated, nor any decomposition of the ligands, and each gas is the one written molecule, though some would condense or form larger ones."], "values": [{"quantity": "energy to take up the last ligand", "definition": "[the surface with 1 THF on its Ni atom] + THF → [the surface with 2 THF on its Ni atom]", "eV": {"r²SCAN+rVV10": -0.23, "HSE06-D3(BJ)": -0.08, "rev-vdW-DF2": -0.11, "RPBE": 0.82, "ωB97M-V": -0.31}, "agreement": "The 4 methods with dispersion agree on the sign, and span 0.23 eV, or 100% of r²SCAN+rVV10's value. RPBE, without dispersion, has the opposite sign to r²SCAN+rVV10."}, {"quantity": "energy for the atom to leave with its ligands", "definition": "[the surface with 2 THF on its Ni atom] → [the surface without its Ni atom and 2 Cl] + NiCl₂(THF)₂", "eV": {"r²SCAN+rVV10": 2.74, "HSE06-D3(BJ)": 2.52, "rev-vdW-DF2": 2.41, "RPBE": 0.19, "ωB97M-V": 2.87}, "agreement": "The 4 methods with dispersion agree on the sign, and span 0.46 eV, or 17% of r²SCAN+rVV10's value. RPBE, without dispersion, has the same sign as r²SCAN+rVV10."}, {"quantity": "energy for the atom to leave as its plain halide", "definition": "[the starting surface] → [the surface without its Ni atom and 2 Cl] + NiCl₂", "eV": {"r²SCAN+rVV10": 3.42, "HSE06-D3(BJ)": 3.31, "rev-vdW-DF2": 2.75, "RPBE": 1.39, "ωB97M-V": 3.47}, "agreement": "The 4 methods with dispersion agree on the sign, and span 0.72 eV, or 21% of r²SCAN+rVV10's value. RPBE, without dispersion, has the same sign as r²SCAN+rVV10."}, {"quantity": "energy of the whole removal from this site", "definition": "[the starting surface] + 2 THF → [the surface without its Ni atom and 2 Cl] + NiCl₂(THF)₂", "eV": {"r²SCAN+rVV10": 1.4, "HSE06-D3(BJ)": 1.44, "rev-vdW-DF2": 1.38, "RPBE": 0.87, "ωB97M-V": 1.4}, "agreement": "The 4 methods with dispersion agree on the sign, and span 0.06 eV, or 4% of r²SCAN+rVV10's value. RPBE, without dispersion, has the same sign as r²SCAN+rVV10."}, {"quantity": "energy of the whole removal from the bulk crystal", "definition": "[one Ni atom's share of the bulk crystal] + 2 THF → NiCl₂(THF)₂", "eV": {"r²SCAN+rVV10": 0.59, "HSE06-D3(BJ)": 0.69, "rev-vdW-DF2": 0.66, "RPBE": 0.37, "ωB97M-V": 0.56}, "agreement": "The 4 methods with dispersion agree on the sign, and span 0.13 eV, or 22% of r²SCAN+rVV10's value. RPBE, without dispersion, has the same sign as r²SCAN+rVV10."}], "notes": ["With 2 THF, a form with a ligand on a neighbouring atom may lie lower.", "With 2 THF, 1 of the surface's own Cl has gone to a new site, and that state's energy includes this, on which the methods can differ much.", "HSE06-D3(BJ)'s values are less sure, since the program warned of the surface with 2 THF on its Ni atom (dispersion reference change).", "D3's coefficients for Ni switch near these structures, by a step of about 0.05 eV for each such atom, so HSE06-D3(BJ)'s values, and any that build on them, are less sure."], "states": {"about": "All of these are r²SCAN+rVV10's, unless a key names another method. An atom's number is its place in the cell, and a bonded neighbour is any atom within about 1.3 times the sum of the covalent radii. Atoms' moments are Hirshfeld's. A slab's gap and edges are those of the whole thin slab at its k-points, surface states and underside included, so they aren't the material's own. Where a molecule has no bound empty level, its LUMO is a state of its box. The dipole is the whole cell's, and is positive where its positive end is on top. Numbers differ from state to state. Positions are those of the reacting atom, its ligands and their bonded neighbours, or of the atoms around a vacancy, with the vacuum along +z.", "each": [{"state": "the starting surface", "formula": "Ni₂₄Cl₄₈", "bonded_neighbours_Å": {"Ni23": "Cl61 2.30, Cl66 2.30, Cl48 2.32, Cl58 2.41, Cl57 2.41"}, "bonds_that_tie_it_to_the_surface_Å": {"Ni23": [2.3, 2.3, 2.32, 2.41, 2.41]}, "bader_charges_e": {"Ni23": 1.11}, "moments_muB": {"cell": 48.0, "Ni23": 1.62, "sizes on the other Ni": "1.59 to 1.62"}, "gap_eV": {"r²SCAN+rVV10": 1.77, "HSE06-D3(BJ)": 3.66}, "band_edges_from_the_vacuum_eV": {"r²SCAN+rVV10": {"highest_filled": -6.74, "lowest_empty": -4.97}, "HSE06-D3(BJ)": {"highest_filled": -7.54, "lowest_empty": -3.88}}, "dipole_e_Å": 0.0, "positions_Å": "Ni23 9.66 1.98 13.49; Cl48 9.74 2.10 11.17; Cl57 9.17 4.34 13.56; Cl58 12.03 2.41 13.56; Cl61 10.26 -0.20 13.86; Cl66 7.41 1.73 13.87"}, {"state": "the surface with 1 THF on its Ni atom", "formula": "Ni₂₄C₄H₈OCl₄₈", "other_starts_relaxed_by_dft_lie_higher_by_eV": [0.0, 0.0, 0.03], "bonded_neighbours_Å": {"Ni23": "O73 2.06, Cl66 2.35, Cl61 2.36, Cl57 2.44, Cl48 2.44, Cl58 2.45"}, "bonds_that_tie_it_to_the_surface_Å": {"Ni23": [2.35, 2.36, 2.44, 2.44, 2.45]}, "ligands'_bonds_to_metal_atoms_Å": ["THF: O73–Ni23 2.06"], "rise_from_its_starting_place_Å": 0.22, "bader_charges_e": {"Ni23": 1.17, "O73": -1.1, "sum over the ligands": 0.07}, "moments_muB": {"cell": 48.0, "Ni23": 1.62, "sizes on the other Ni": "1.59 to 1.62"}, "gap_eV": {"r²SCAN+rVV10": 1.69, "HSE06-D3(BJ)": 3.58}, "dipole_e_Å": 0.68}, {"state": "the surface with 2 THF on its Ni atom", "formula": "Ni₂₄C₈H₁₆O₂Cl₄₈", "other_starts_relaxed_by_dft_lie_higher_by_eV": [0.24, 0.24, 0.27, 0.55], "bonded_neighbours_Å": {"Ni23": "O86 2.07, O73 2.15, Cl66 2.36, Cl58 2.37, Cl57 2.40, Cl48 2.51"}, "bonds_that_tie_it_to_the_surface_Å": {"Ni23": [2.36, 2.37, 2.4, 2.51]}, "ligands'_bonds_to_metal_atoms_Å": ["THF: O73–Ni23 2.15", "THF: O86–Ni23 2.07"], "rise_from_its_starting_place_Å": 0.58, "bader_charges_e": {"Ni23": 1.21, "O73": -1.07, "O86": -1.09, "sum over the ligands": 0.15}, "moments_muB": {"cell": 48.0, "Ni23": 1.64, "sizes on the other Ni": "1.59 to 1.62"}, "gap_eV": {"r²SCAN+rVV10": 1.29, "HSE06-D3(BJ)": 3.1}, "band_edges_from_the_vacuum_eV": {"r²SCAN+rVV10": {"highest_filled": -5.78, "lowest_empty": -4.49}, "HSE06-D3(BJ)": {"highest_filled": -6.57, "lowest_empty": -3.46}}, "dipole_e_Å": 0.53, "positions_Å": "Ni23 9.96 2.52 14.06; Cl48 9.81 2.17 11.58; Cl57 9.22 4.75 13.56; Cl58 12.28 2.78 13.64; Cl66 7.66 2.04 14.28; O73 10.58 0.58 14.75; C74 9.98 -0.65 14.18; C75 10.03 -1.69 15.30; C76 10.67 -0.97 16.49; C77 10.35 0.47 16.21; H78 10.58 -0.90 13.30; H79 8.97 -0.40 13.87; H80 10.59 -2.57 15.00; H81 9.02 -2.00 15.55; H82 11.75 -1.10 16.52; H83 10.25 -1.30 17.45; H84 11.00 1.19 16.69; H85 9.29 0.69 16.37; O86 10.22 3.33 15.95; C87 11.30 4.31 16.19; C88 10.77 5.23 17.28; C89 9.74 4.36 17.99; C90 9.10 3.63 16.83; H91 12.17 3.73 16.48; H92 11.50 4.83 15.26; H93 10.29 6.10 16.83; H94 11.57 5.57 17.93; H95 10.23 3.64 18.66; H96 9.01 4.93 18.57; H97 8.39 4.28 16.30; H98 8.61 2.70 17.08"}, {"state": "THF", "formula": "C₄H₈O", "bader_charges_e": {"O1": -1.09}}, {"state": "the surface without its Ni atom and 2 Cl", "formula": "Ni₂₃Cl₄₆", "other_starts_relaxed_by_dft_lie_higher_by_eV": [0.0, 1.11], "bonded_neighbours_Å": {"Cl47": "Ni19 2.32, Ni16 2.32", "Cl57": "Ni23 2.20, Ni19 2.41", "Cl56": "Ni22 2.20, Ni16 2.41", "Ni23": "Cl57 2.20, Cl59 2.24, Cl60 2.29, Cl58 2.30", "Ni22": "Cl56 2.20, Cl63 2.24, Cl54 2.29, Cl45 2.29", "Cl59": "Ni23 2.24, Ni17 2.34", "Ni21": "Cl52 2.36, Cl53 2.37, Cl55 2.38, Cl58 2.40, Cl33 2.40, Cl60 2.44", "Ni17": "Cl61 2.29, Cl33 2.32, Cl59 2.34, Cl48 2.39, Cl60 2.41"}, "moments_muB": {"cell": 46.0, "sizes on the other Ni": "1.59 to 1.64"}, "gap_eV": {"r²SCAN+rVV10": 1.41, "HSE06-D3(BJ)": 3.27}, "dipole_e_Å": 0.2, "positions_Å": "Ni17 15.47 -1.84 13.50; Ni21 15.00 0.59 11.11; Ni22 6.77 4.25 13.47; Ni23 12.85 0.17 13.47; Cl47 9.73 2.09 11.12; Cl56 8.97 4.28 13.61; Cl57 12.05 2.21 13.61; Cl59 13.18 -2.00 13.97"}, {"state": "NiCl₂(THF)₂", "formula": "NiC₈H₁₆O₂Cl₂", "other_starts_relaxed_by_dft_lie_higher_by_eV": [0.05, 0.56, 0.62], "bonded_neighbours_Å": {"Ni1": "O17 2.02, O4 2.02, Cl2 2.18, Cl3 2.18"}, "bader_charges_e": {"Ni1": 1.18, "Cl2": -0.67, "Cl3": -0.67, "O4": -1.08, "O17": -1.08}, "moments_muB": {"molecule": 2.0, "Ni1": 1.69}, "homo_lumo_gap_eV": {"r²SCAN+rVV10": 2.13, "HSE06-D3(BJ)": 4.23}, "positions_Å": "Ni1 10.51 9.22 8.92; Cl2 11.68 9.99 10.59; Cl3 9.36 9.84 7.18; O4 9.36 7.83 9.82; C5 8.53 8.34 10.90; C6 7.27 8.81 10.18; C7 7.11 7.79 9.04; C8 8.46 7.08 8.96; H9 9.10 9.10 11.41; H10 8.32 7.50 11.58; H11 6.41 8.85 10.85; H12 7.44 9.81 9.77; H13 6.88 8.30 8.10; H14 6.31 7.07 9.25; H15 8.42 6.06 9.35; H16 8.91 7.08 7.97; O17 11.64 7.73 8.15; C18 12.54 7.06 9.09; C19 13.90 7.75 8.93; C20 13.74 8.64 7.67; C21 12.47 8.10 7.03; H22 12.57 6.01 8.80; H23 12.10 7.17 10.08; H24 14.13 8.36 9.80; H25 14.69 7.01 8.80; H26 13.59 9.68 7.97; H27 14.59 8.58 7.00; H28 12.66 7.20 6.44; H29 11.90 8.82 6.44"}, {"state": "NiCl₂", "formula": "NiCl₂", "bonded_neighbours_Å": {"Ni1": "Cl3 2.04, Cl2 2.04"}, "bader_charges_e": {"Ni1": 0.99, "Cl3": -0.49}, "moments_muB": {"molecule": 2.0, "Ni1": 1.55, "Cl2": 0.22, "Cl3": 0.22}}]}, "run_times": ["r²SCAN+rVV10 relaxation in our DFT code, with the learned potential PET-MAD choosing the steps, 16 runs (69 to 98 atoms): 149 to 802 s each on 16 vCPUs (AMD EPYC, AMD EPYC 9755, Intel Xeon).", "r²SCAN+rVV10 single point in our DFT code, with a search for lower electronic states, 16 runs (69 to 98 atoms): 85 to 366 s each on 16 vCPUs (AMD EPYC, Intel Xeon, Intel Xeon 6975P-C).", "search for low forms with the learned potential PET-MAD and D3(BJ), 5 runs (69 to 98 atoms): 513 to 2,002 s each on 16 vCPUs (AMD EPYC, Intel Xeon).", "search for low forms with the learned potential PET-MAD and D3(BJ), 3 runs (69 to 72 atoms): 618 to 865 s each on 32 vCPUs (AMD EPYC, Intel Xeon).", "rev-vdW-DF2 single point in our DFT code, with a search for lower electronic states, 5 runs (69 to 98 atoms): 80 to 267 s each on 16 vCPUs (AMD EPYC, AMD EPYC 9755, Intel Xeon).", "RPBE single point in our DFT code, with a search for lower electronic states, 5 runs (69 to 98 atoms): 42 to 197 s each on 16 vCPUs (AMD EPYC, AMD EPYC 9755, Intel Xeon).", "HSE06-D3(BJ) single point in our DFT code, with a search for lower electronic states, 3 runs (69 to 72 atoms): 21 to 25 s each on one H200.", "ωB97M-V single point in our DFT code, with a search for lower electronic states, 3 runs (69 to 72 atoms): 49 to 63 s each on one H200.", "anneals by molecular dynamics, and relaxations with a learned potential, and not DFT, 4 runs (69 to 98 atoms): 103 to 219 s each on one shared H100.", "HSE06-D3(BJ) single point in our DFT code, with a search for lower electronic states (85 atoms): 458 s on 16 vCPUs (AMD EPYC).", "ωB97M-V single point in our DFT code, with a search for lower electronic states (85 atoms): 2,024 s on 16 vCPUs (AMD EPYC).", "HSE06-D3(BJ) single point in our DFT code, with a search for lower electronic states (98 atoms): 24 s on one H100.", "ωB97M-V single point in our DFT code, with a search for lower electronic states (98 atoms): 54 s on one H100.", "search for a molecule's low forms with the learned potential OrbMol-v2, 3 runs (3 to 29 atoms): 17 to 166 s each on 8 vCPUs (AMD EPYC, Intel Xeon).", "r²SCAN+rVV10 relaxation of a molecule in our DFT code, with the learned potential OrbMol-v2 choosing the steps, 6 runs (3 to 29 atoms): 16 to 434 s each on 16 vCPUs (AMD EPYC, Intel Xeon).", "r²SCAN+rVV10 single point of a molecule in our DFT code, with a search for lower electronic states, 2 runs (3 to 13 atoms): 41 to 88 s each on 8 vCPUs (AMD EPYC).", "rev-vdW-DF2 single point of a molecule in our DFT code, with a search for lower electronic states, 2 runs (3 to 13 atoms): 26 to 54 s each on 8 vCPUs (AMD EPYC).", "RPBE single point of a molecule in our DFT code, with a search for lower electronic states, 2 runs (3 to 13 atoms): 13 to 25 s each on 8 vCPUs (AMD EPYC).", "HSE06-D3(BJ) single point of a molecule in our DFT code, with a search for lower electronic states (13 atoms): 38 s on 8 vCPUs (AMD EPYC).", "a run of our DFT code that needed more memory (13 atoms): 41 s on 8 vCPUs (AMD EPYC).", "ωB97M-V single point of a molecule in our DFT code, with a search for lower electronic states, 2 runs (3 to 13 atoms): 18 to 22 s each on one H200.", "r²SCAN+rVV10 single point of a molecule in our DFT code, with a search for lower electronic states, 4 runs (29 atoms): 186 to 533 s each on 16 vCPUs (Intel Xeon).", "rev-vdW-DF2 single point of a molecule in our DFT code, with a search for lower electronic states (29 atoms): 106 s on 16 vCPUs (Intel Xeon).", "RPBE single point of a molecule in our DFT code, with a search for lower electronic states (29 atoms): 36 s on 16 vCPUs (AMD EPYC).", "HSE06-D3(BJ) single point of a molecule in our DFT code, with a search for lower electronic states (29 atoms): 140 s on 16 vCPUs (AMD EPYC).", "ωB97M-V single point of a molecule in our DFT code, with a search for lower electronic states (29 atoms): 377 s on 16 vCPUs (AMD EPYC).", "HSE06-D3(BJ) single point of a molecule in our DFT code, with a search for lower electronic states (3 atoms): 13 s on one H200.", "r²SCAN+rVV10 single point of the bulk crystal in our DFT code, with a search for lower electronic states (3 atoms): 4 s on 16 vCPUs (AMD EPYC).", "rev-vdW-DF2 single point of the bulk crystal in our DFT code, with a search for lower electronic states (3 atoms): 5 s on 16 vCPUs (AMD EPYC).", "RPBE single point of the bulk crystal in our DFT code, with a search for lower electronic states (3 atoms): 4 s on 16 vCPUs (AMD EPYC).", "HSE06-D3(BJ) single point of the bulk crystal in our DFT code, with a search for lower electronic states (3 atoms): 46 s on 16 vCPUs (AMD EPYC).", "ωB97M-V single point of the bulk crystal in our DFT code, with a search for lower electronic states (3 atoms): 14 s on one H200."]}